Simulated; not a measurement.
{"formula": "ZnGaAl", "space_group": "C2/m", "property": "optical response and colour of a metal", "method": {"name": "r²SCAN", "program": "dft", "known_error": "In our tests on 21 metals, its reflectance near 633 nm missed the measured one by 4 percentage points in the median, but by 19 to 28 in copper, TiN and AuAl₂, and in an earlier test by 38 in VN."}, "notes": ["The spectrum is that of independent particles, without local fields or spin–orbit coupling. The free electrons' damping isn't calculated, but taken as 0.1 eV. The transitions between bands are smeared by 0.1 eV, and their lifetimes, which would smooth peaks and dips, are left out.", "A reflectance is a flat surface's at normal incidence, and the colour is that of its mirror reflection in daylight. They and ε are means over polarisations. The film is free-standing and has that mean ε, and the sunlight is AM1.5G. The sphere is far smaller than the wavelength, and a value for a range is a mean over photon energy.", "The lowest plasmon is taken as the first energy at which ε₁ rises through zero with an ε₂ under 2, or under 5 if that zero is sharp. The strongest peak of energy loss can lie far higher. Over 8 eV ε₁ often grazes zero, so the plasmon can be many eV wide, and another zero could have counted. Its energy hasn't been tested against measurement."], "values": {"unscreened_plasma_energy_of_free_electrons_eV": 9.61, "least_unscreened_plasma_energy_over_polarisations_eV": 8.75, "polarisation_of_plasmon_and_onset": "in the direction in which the crystal conducts best", "lowest_plasmon_eV": 14.21, "interband_onset_eV": null, "reflectance_percent": {"450 nm": 85, "550 nm": 85, "633 nm": 83, "650 nm": 83}, "permittivity_at_633_nm": {"ε1": -43, "ε2": 38}, "interband_ε2": {"0.5 eV": 117, "0.75 eV": 78, "1 eV": 47, "1.25 eV": 37, "1.5 eV": 55, "2 eV": 35, "3 eV": 11, "5 eV": 1.9}, "plasmonic_quality_−ε1/ε2_at_633_nm": 1.1, "colour_CIELAB": {"L*": 94, "a*": -1, "b*": 0, "C*": 1}, "sunlight_absorbed_by_an_opaque_piece_percent": 16, "daylight_through_a_10_nm_film_percent": 8, "width_of_hyperbolic_range_eV": 0.0, "absorption_of_a_small_sphere_in_water_um2_per_um3": {"400 to 700 nm": 4.2, "700 to 1350 nm": 1.7}, "mean_interband_ε2_from_800_to_2500_nm": 62}, "structure": {"cell": {"a": 5.855, "b": 5.619, "c": 6.118, "beta": 103.92}, "sites": [["Zn", "4i", 0.1646, 0, 0.6874], ["Ga", "4i", 0.3207, 0, 0.3203], ["Al", "4g", 0, 0.2537, 0]], "relaxed_in": "r²SCAN", "starting_structure": "a calculated one from the Alexandria database"}, "ground_state": {"method": "r²SCAN", "program": "dft", "energy_above_hull_meV_per_atom": 60, "magnetic_order": "none"}, "notes_on_the_results": {"notes": ["The free electrons' plasma energy is 9.61 eV (11.0 along a, 8.9 along b and 8.8 perpendicular to the ab plane). The plasmon is given for light polarised in the direction in which the crystal conducts best. With the transitions between bands, the lowest plasmon lies at 14.21 eV, where that polarisation's ε₁ rises through zero and ε₂, with the free electrons' part, is 0.24.", "Up to 8 eV, the mean ε₂ of the transitions between bands has a local peak of 57 at 1.6 eV. For light polarised in the direction in which the crystal conducts best, the ε₂ of the transitions between bands is already over 1 at 0.3 eV, the lowest energy that is looked at, so no onset is given. A clear window, in which it stays under 1 just above the plasmon, is looked for only where the plasmon lies under 5 eV.", "At 633 nm, depending on the polarisation, the reflectance runs from 80 to 89%, a contrast of 9 points.", "The absorption of a small sphere of it in water has no strong, clear peak between 0.5 and 5 eV, but rises to 34 μm² per μm³ by 5 eV. The sphere's plasmon needs ε₁ near −3.5 and a small ε₂."]}, "run_times": {"this_property": ["r²SCAN single point with independent-particle optics (6 atoms, 640 k-points, 60 bands, k·p interpolation between the k-points): 2.3 min on 4 vCPUs (Intel Xeon)."]}}